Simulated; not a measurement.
{"material": "amorphous Ga₀.₈Al₀.₂O₁.₅ on monolayer MoTe₂", "family": "amorphous insulators on monolayer channels", "design": {"channel": "MoTe2", "host": "Ga", "guest": "Al", "share": 0.2, "nitrogen": 0}, "what": "one periodic stack of amorphous Ga₀.₈Al₀.₂O₁.₅ and monolayer MoTe₂, with two interfaces", "formula": "Al14Ga56Mo12H8O109Te24", "method": "A stack is periodic, with one perfect trigonal prismatic sheet of 12 formula units between the two faces of a film of the insulator. The film was melted and quenched alone by the learned potential PET-MAD, with every mass set to 25 u, and four hydrogens on each face, which extra anions balance (two H₂O in an oxide). Restraints kept it within 21 Å, the anions apart, and each hydrogen on an anion near its face. That potential, with D3's dispersion, laid the sheet on the film and set the stack's height. Then r²SCAN+rVV10 relaxed its atoms for up to about eight steps at Γ, and r²SCAN at one other k-point lined up the sheet and the film's middle by the potentials at their atoms. The insulator's edges are medians over 6 cells of the glass alone, which PET-MAD quenched and r²SCAN relaxed. They are from PBE0 with 1/ε∞ of exact exchange, in one snapshot of PET-MAD's zero-point and 300 K vibrations. The sheet is cut from the 2H crystal, as r²SCAN+rVV10 relaxes that. Its edges are the free sheet's in HSE06, each moved as spin–orbit coupling moves r²SCAN's. The code is our DFT code, but for the crystal, the spin–orbit shifts and the glass's ε∞, which are VASP's.", "check_against_measurements": {"summary": "This method failed its check, against 20 barriers for holes by photoemission on MoS₂ and WS₂ of one or more layers. A change of insulator was 1.31 eV off (root mean square), where 0.5 was allowed and predicting no change gives 1.28. The values were 1.0 eV off, and the worst, one each of TiO₂ and ZnO, 2.5 eV. Three changes of channel on silica were 0.95 eV off, against 0.57. Six conduction edges by internal photoemission were from 0.4 eV too low to 1.4 eV too high. These figures are from before hydrogen was tethered to the anions in the melt. The channel's gap, which the barrier for electrons subtracts, is unchecked, as are the density, the permittivity and the bonds.", "properties": {}}, "caveats": ["The barriers rest on the dipoles of the film's faces, which the potential and the assumed amount of hydrogen set, and the standard errors leave that out. The potential feels no long-range field, and nothing keeps a film unpolarised. So a stack's barriers are for the film's middle, between faces whose own can differ by 2 eV. An insulator that is grown on a sheet may meet it quite differently, and its screening of the sheet's gap isn't included.", "A stack has a gap if r²SCAN gives it over 0.3 eV at its one k-point. The others are averaged in, and the mean is unsound if they are the majority.", "By our own rule, a cell is partly crystallised if its cations' strongest Bragg peak is over half a perfect crystal's. Glassy ones have 0.15 to 0.4 of it, and some lie between.", "The hybrid's gaps of these glasses can miss those of real films by about 2 eV either way. Silica's is 9.9 eV against a measured 8.9 (Afanas'ev and Stesmans, 2000).", "The quick quench leaves defects in some films, such as molecules of water, or silicon with under four anions."], "this_stack": {"electron_barrier_ev": -0.348, "hole_barrier_ev": 3.987, "r2scan_gap_at_one_k_point_ev": 1.106}, "mean_of_all_stacks": {"electron_barrier_ev": -0.2, "hole_barrier_ev": 3.839, "percent_with_a_gap": 93.75}, "partly_crystallised": false, "strongest_bragg_peak_of_the_cations": 0.212, "closest_pair_across_without_hydrogen": {"atoms": "Te–O", "angstrom": 3.09}, "hydrogens_on_no_anion": 0, "quench_ps": 15.3, "structure_from_learned_potential": {"lattice_angstrom": [[12.271, 0.0, 0.0], [-6.135, 10.627, 0.0], [0.0, 0.0, 25.792]], "sites_fractional": [["Mo", 0.1798, 0.7003, 0.0673], ["Te", 0.8467, 0.3675, 0.9971], ["Te", 0.8481, 0.3685, 0.1359], ["Mo", 0.3476, 0.0358, 0.068], ["Te", 0.0144, 0.7005, 0.9965], ["Te", 0.0138, 0.7014, 0.1368], ["Mo", 0.1792, 0.2016, 0.0669], ["Te", 0.8425, 0.8654, 0.9988], ["Te", 0.8465, 0.8679, 0.1369], ["Mo", 0.3463, 0.5354, 0.0679], ["Te", 0.0124, 0.2, 0.9966], ["Te", 0.0137, 0.2015, 0.1367], ["Mo", 0.5145, 0.8676, 0.0686], ["Te", 0.1806, 0.5347, 0.997], ["Te", 0.1797, 0.5342, 0.1374], ["Mo", 0.5145, 0.3674, 0.0673], ["Te", 0.1814, 0.0347, 0.9979], ["Te", 0.1784, 0.0346, 0.1351], ["Mo", 0.6783, 0.6993, 0.0684], ["Te", 0.3482, 0.3695, 0.9981], ["Te", 0.3467, 0.3673, 0.1368], ["Mo", 0.8466, 0.0352, 0.0674], ["Te", 0.513, 0.7013, 0.9981], ["Te", 0.5122, 0.7, 0.1385], ["Mo", 0.6797, 0.201, 0.067], ["Te", 0.349, 0.8694, 1.0], ["Te", 0.3459, 0.8669, 0.1373], ["Mo", 0.8477, 0.5353, 0.0669], ["Te", 0.513, 0.2001, 0.997], ["Te", 0.5143, 0.2014, 0.1372], ["Mo", 0.0126, 0.8667, 0.0665], ["Te", 0.6806, 0.5345, 0.998], ["Te", 0.6804, 0.5329, 0.1372], ["Mo", 0.0145, 0.3679, 0.0668], ["Te", 0.6786, 0.0338, 0.9978], ["Te", 0.681, 0.0355, 0.1374], ["O", 0.5354, 0.7721, 0.8309], ["Al", 0.7878, 0.7037, 0.5138], ["O", 0.1841, 0.5804, 0.3547], ["O", 0.7378, 0.3168, 0.8165], ["O", 0.7619, 0.1282, 0.3338], ["O", 0.2626, 0.6197, 0.8019], ["O", 0.7628, 0.9757, 0.8921], ["O", 0.0561, 0.9236, 0.2535], ["Ga", 0.3117, 0.5472, 0.3384], ["Ga", 0.8812, 0.2815, 0.3052], ["O", 0.6222, 0.8783, 0.5974], ["O", 0.355, 0.4996, 0.8487], ["O", 0.4196, 0.0434, 0.5295], ["Ga", 0.2803, 0.1689, 0.3345], ["O", 0.8779, 0.6189, 0.4058], ["Al", 0.426, 0.405, 0.852], ["O", 0.0257, 0.2335, 0.5569], ["O", 0.696, 0.0436, 0.7913], ["Al", 0.2088, 0.861, 0.6607], ["O", 0.7037, 0.2101, 0.5269], ["O", 0.5822, 0.8337, 0.3545], ["Ga", 0.9279, 0.8415, 0.6169], ["Ga", 0.8264, 0.8358, 0.3971], ["O", 0.2653, 0.3782, 0.3481], ["O", 0.6919, 0.5547, 0.4872], ["Ga", 0.6312, 0.8991, 0.5162], ["Ga", 0.3846, 0.9195, 0.578], ["O", 0.5018, 0.1072, 0.7504], ["O", 0.2351, 0.1155, 0.5092], ["O", 0.5162, 0.3013, 0.541], ["Ga", 0.3204, 0.4527, 0.5503], ["O", 0.5658, 0.464, 0.8837], ["Ga", 0.2508, 0.0659, 0.4447], ["O", 0.8723, 0.8088, 0.4624], ["O", 0.5178, 0.1177, 0.3313], ["Al", 0.7856, 0.9958, 0.6005], ["Ga", 0.3826, 0.6939, 0.4902], ["Al", 0.1129, 0.1552, 0.5388], ["Al", 0.7298, 0.6909, 0.704], ["O", 0.9475, 0.3924, 0.5519], ["O", 0.1172, 0.6884, 0.4937], ["Ga", 0.9164, 0.1089, 0.4389], ["O", 0.1114, 0.2151, 0.6558], ["Ga", 0.3747, 0.657, 0.859], ["O", 0.8455, 0.9263, 0.7922], ["Al", 0.3491, 0.8759, 0.8742], ["O", 0.373, 0.3946, 0.6752], ["O", 0.0325, 0.9935, 0.567], ["O", 0.2565, 0.2789, 0.5692], ["O", 0.0659, 0.607, 0.589], ["O", 0.4123, 0.3328, 0.7905], ["Ga", 0.8638, 0.5138, 0.3505], ["O", 0.6538, 0.5291, 0.7174], ["O", 0.6614, 0.991, 0.6896], ["O", 0.0761, 0.4909, 0.4507], ["O", 0.0415, 0.82, 0.8041], ["O", 0.6951, 0.4526, 0.3504], ["Ga", 0.6251, 0.1011, 0.2901], ["O", 0.0158, 0.2405, 0.3919], ["O", 0.5646, 0.1309, 0.6275], ["O", 0.9307, 0.7517, 0.5515], ["O", 0.9877, 0.5521, 0.7612], ["Ga", 0.9686, 0.3533, 0.4163], ["Ga", 0.2301, 0.2009, 0.805], ["Ga", 0.5238, 0.4406, 0.5059], ["Ga", 0.9195, 0.4685, 0.6147], ["Ga", 0.9034, 0.4307, 0.8153], ["O", 0.1851, 0.304, 0.7688], ["O", 0.481, 0.6758, 0.6458], ["Ga", 0.968, 0.8896, 0.7662], ["O", 0.2158, 0.8753, 0.5885], ["O", 0.3098, 0.8613, 0.8034], ["O", 0.3922, 0.6415, 0.2825], ["O", 0.1315, 0.7496, 0.3788], ["Ga", 0.7108, 0.4087, 0.6848], ["O", 0.9692, 0.4995, 0.8774], ["Ga", 0.3622, 0.3866, 0.4115], ["Ga", 0.4525, 0.1364, 0.6786], ["Ga", 0.1716, 0.656, 0.4234], ["Ga", 0.0814, 0.745, 0.555], ["Ga", 0.0384, 0.4577, 0.7214], ["O", 0.351, 0.8367, 0.3258], ["Ga", 0.0076, 0.9313, 0.501], ["O", 0.4368, 0.5536, 0.7464], ["O", 0.745, 0.2639, 0.2625], ["O", 0.7494, 0.7134, 0.6361], ["O", 0.0031, 0.9413, 0.8892], ["O", 0.674, 0.7953, 0.7276], ["O", 0.2686, 0.1963, 0.405], ["Al", 0.9974, 0.0784, 0.6861], ["O", 0.9705, 0.8701, 0.3619], ["Al", 0.2782, 0.7383, 0.757], ["O", 0.6342, 0.2503, 0.4215], ["Ga", 0.6265, 0.2584, 0.5732], ["O", 0.8766, 0.7398, 0.731], ["O", 0.8805, 0.5382, 0.674], ["Ga", 0.1018, 0.2648, 0.33], ["O", 0.5496, 0.7514, 0.4735], ["Ga", 0.6904, 0.5406, 0.4116], ["Ga", 0.6675, 0.1827, 0.7739], ["Al", 0.209, 0.9318, 0.2622], ["O", 0.259, 0.5552, 0.5199], ["O", 0.0283, 0.0882, 0.4767], ["O", 0.0714, 0.0301, 0.7289], ["O", 0.8457, 0.9411, 0.2959], ["O", 0.1168, 0.1266, 0.3135], ["O", 0.8843, 0.9661, 0.6425], ["Ga", 0.5592, 0.2882, 0.3689], ["O", 0.2376, 0.9097, 0.8999], ["Ga", 0.0084, 0.2167, 0.7798], ["O", 0.1662, 0.7769, 0.2553], ["Ga", 0.8599, 0.2152, 0.5433], ["O", 0.5094, 0.9843, 0.877], ["Ga", 0.552, 0.7156, 0.4039], ["Ga", 0.4718, 0.8059, 0.298], ["Al", 0.7011, 0.1407, 0.6618], ["Ga", 0.9864, 0.6778, 0.7152], ["Ga", 0.3724, 0.9805, 0.3541], ["O", 0.1698, 0.7408, 0.7101], ["O", 0.0396, 0.8112, 0.6555], ["O", 0.3402, 0.7706, 0.4387], ["O", 0.2957, 0.9993, 0.7007], ["O", 0.4288, 0.7819, 0.7288], ["Ga", 0.3374, 0.0072, 0.7707], ["O", 0.9768, 0.5799, 0.2968], ["O", 0.987, 0.3858, 0.6565], ["O", 0.21, 0.5108, 0.7142], ["O", 0.4979, 0.5374, 0.5616], ["O", 0.3411, 0.1498, 0.6241], ["O", 0.894, 0.3829, 0.3613], ["Ga", 0.7356, 0.9672, 0.3308], ["O", 0.7181, 0.7794, 0.5431], ["O", 0.6828, 0.6846, 0.3899], ["O", 0.5233, 0.4039, 0.4213], ["O", 0.8099, 0.15, 0.6147], ["Ga", 0.2736, 0.4793, 0.7784], ["Ga", 0.8987, 0.9993, 0.8572], ["O", 0.4046, 0.5687, 0.3993], ["Ga", 0.5133, 0.8436, 0.663], ["O", 0.3383, 0.0491, 0.2295], ["Ga", 0.3409, 0.53, 0.67], ["Ga", 0.486, 0.413, 0.7283], ["Al", 0.9936, 0.9682, 0.3069], ["O", 0.7407, 0.3873, 0.612], ["O", 0.0267, 0.3075, 0.2806], ["Ga", 0.0175, 0.7817, 0.4082], ["O", 0.1123, 0.9057, 0.4565], ["O", 0.5971, 0.0034, 0.4624], ["Ga", 0.363, 0.1548, 0.5531], ["Ga", 0.4257, 0.9413, 0.4703], ["O", 0.7952, 0.0299, 0.5304], ["O", 0.2375, 0.4647, 0.611], ["O", 0.3858, 0.8752, 0.6437], ["O", 0.3242, 0.7336, 0.9021], ["O", 0.5993, 0.9495, 0.2676], ["Al", 0.6818, 0.1708, 0.4602], ["O", 0.4402, 0.2812, 0.3227], ["O", 0.2497, 0.0635, 0.8111], ["Ga", 0.0764, 0.3278, 0.6186], ["Ga", 0.0907, 0.5328, 0.5246], ["O", 0.2879, 0.2616, 0.875], ["Ga", 0.2757, 0.2533, 0.6387], ["O", 0.3643, 0.0146, 0.4235], ["Ga", 0.1707, 0.6997, 0.3141], ["O", 0.7355, 0.2602, 0.7078], ["Ga", 0.6262, 0.9502, 0.8536], ["O", 0.8041, 0.9706, 0.4022], ["Al", 0.7549, 0.9734, 0.7448], ["O", 0.362, 0.4067, 0.484], ["O", 0.9028, 0.1158, 0.7262], ["O", 0.0391, 0.147, 0.8366], ["Ga", 0.5225, 0.7228, 0.7625], ["O", 0.2403, 0.998, 0.3267], ["O", 0.9864, 0.3514, 0.78], ["O", 0.5347, 0.3068, 0.6918], ["O", 0.4396, 0.8422, 0.5308], ["Ga", 0.1375, 0.9232, 0.8543], ["Ga", 0.6064, 0.6936, 0.5973], ["O", 0.8523, 0.2163, 0.4583], ["H", 0.9995, 0.8691, 0.2271], ["H", 0.9717, 0.6342, 0.271], ["H", 0.3892, 0.1257, 0.2486], ["H", 0.7595, 0.2866, 0.226], ["H", 0.0513, 0.572, 0.872], ["H", 0.9525, 0.862, 0.9068], ["H", 0.624, 0.4375, 0.8729], ["H", 0.2235, 0.2695, 0.8931]]}, "structure_after_r2scan": {"lattice_angstrom": [[12.271, 0.0, 0.0], [-6.135, 10.627, 0.0], [0.0, 0.0, 25.792]], "sites_fractional": [["Mo", 0.176, 0.7128, 0.0669], ["Te", 0.8572, 0.3953, 0.0041], ["Te", 0.8571, 0.395, 0.1314], ["Mo", 0.3595, 0.0784, 0.0673], ["Te", 0.0237, 0.7277, 0.9944], ["Te", 0.0253, 0.7293, 0.1394], ["Mo", 0.1759, 0.2156, 0.0669], ["Te", 0.8569, 0.8951, 0.0051], ["Te", 0.859, 0.8959, 0.1314], ["Mo", 0.358, 0.5794, 0.0677], ["Te", 0.0238, 0.2299, 0.9944], ["Te", 0.0256, 0.229, 0.1407], ["Mo", 0.5424, 0.8957, 0.0676], ["Te", 0.1895, 0.56, 0.9947], ["Te", 0.1913, 0.5632, 0.1407], ["Mo", 0.5411, 0.3967, 0.0674], ["Te", 0.1929, 0.0637, 0.9947], ["Te", 0.1928, 0.0651, 0.1383], ["Mo", 0.6754, 0.7127, 0.0684], ["Te", 0.3593, 0.3983, 0.0041], ["Te", 0.3582, 0.3969, 0.131], ["Mo", 0.8588, 0.0789, 0.0677], ["Te", 0.5257, 0.729, 0.9946], ["Te", 0.5243, 0.7292, 0.141], ["Mo", 0.6754, 0.2138, 0.0679], ["Te", 0.3606, 0.8965, 0.0048], ["Te", 0.3587, 0.8942, 0.1301], ["Mo", 0.8574, 0.5775, 0.0681], ["Te", 0.5257, 0.2298, 0.9941], ["Te", 0.5241, 0.2296, 0.14], ["Mo", 0.0405, 0.896, 0.067], ["Te", 0.6931, 0.5638, 0.995], ["Te", 0.6908, 0.5617, 0.1409], ["Mo", 0.0395, 0.395, 0.0683], ["Te", 0.6919, 0.0641, 0.9949], ["Te", 0.6916, 0.0626, 0.1403], ["O", 0.5354, 0.77, 0.8298], ["Al", 0.7866, 0.7006, 0.5115], ["O", 0.1821, 0.5735, 0.3556], ["O", 0.736, 0.3119, 0.8151], ["O", 0.7644, 0.126, 0.3311], ["O", 0.262, 0.6163, 0.8021], ["O", 0.7627, 0.975, 0.8898], ["O", 0.0565, 0.9192, 0.2539], ["Ga", 0.3098, 0.5404, 0.3394], ["Ga", 0.8817, 0.2816, 0.3034], ["O", 0.6182, 0.8733, 0.5949], ["O", 0.3584, 0.4985, 0.8478], ["O", 0.414, 0.037, 0.5289], ["Ga", 0.2761, 0.1625, 0.3349], ["O", 0.8733, 0.6095, 0.4067], ["Al", 0.4302, 0.4041, 0.8518], ["O", 0.0243, 0.2307, 0.5562], ["O", 0.6934, 0.0385, 0.7894], ["Al", 0.203, 0.8551, 0.6611], ["O", 0.6994, 0.2048, 0.5279], ["O", 0.5746, 0.8274, 0.3573], ["Ga", 0.9248, 0.8359, 0.6165], ["Ga", 0.8263, 0.8354, 0.3901], ["O", 0.2618, 0.371, 0.3495], ["O", 0.6898, 0.55, 0.487], ["Ga", 0.6279, 0.8945, 0.5153], ["Ga", 0.381, 0.9144, 0.578], ["O", 0.4983, 0.1017, 0.7502], ["O", 0.2347, 0.114, 0.5085], ["O", 0.5137, 0.2975, 0.5411], ["Ga", 0.3174, 0.4472, 0.5504], ["O", 0.5757, 0.4701, 0.8787], ["Ga", 0.2482, 0.0586, 0.445], ["O", 0.8717, 0.8041, 0.4592], ["O", 0.5228, 0.1155, 0.3317], ["Al", 0.7808, 0.9903, 0.5994], ["Ga", 0.378, 0.6876, 0.4909], ["Al", 0.1111, 0.1506, 0.5385], ["Al", 0.7251, 0.6842, 0.7029], ["O", 0.9424, 0.3878, 0.5523], ["O", 0.1108, 0.6815, 0.4938], ["Ga", 0.9088, 0.1004, 0.4414], ["O", 0.1074, 0.2103, 0.6551], ["Ga", 0.3757, 0.6549, 0.8593], ["O", 0.8432, 0.9204, 0.7904], ["Al", 0.3496, 0.8749, 0.8749], ["O", 0.37, 0.3879, 0.6746], ["O", 0.0314, 0.989, 0.5666], ["O", 0.2535, 0.2736, 0.5696], ["O", 0.0614, 0.6022, 0.5892], ["O", 0.409, 0.3277, 0.7905], ["Ga", 0.8609, 0.5082, 0.3506], ["O", 0.6489, 0.5224, 0.7159], ["O", 0.6585, 0.9846, 0.6879], ["O", 0.0703, 0.483, 0.4511], ["O", 0.0457, 0.8146, 0.797], ["O", 0.6917, 0.4451, 0.3507], ["Ga", 0.6261, 0.099, 0.2873], ["O", 0.0112, 0.2321, 0.3939], ["O", 0.5623, 0.1268, 0.627], ["O", 0.9276, 0.7474, 0.5503], ["O", 0.9878, 0.5461, 0.7627], ["Ga", 0.9632, 0.3454, 0.4164], ["Ga", 0.2251, 0.1968, 0.8096], ["Ga", 0.5209, 0.4354, 0.5048], ["Ga", 0.9169, 0.4651, 0.6162], ["Ga", 0.9024, 0.4221, 0.816], ["O", 0.1841, 0.2997, 0.7697], ["O", 0.4788, 0.6707, 0.6445], ["Ga", 0.9647, 0.8839, 0.7638], ["O", 0.2128, 0.8691, 0.5889], ["O", 0.308, 0.8575, 0.803], ["O", 0.3902, 0.6356, 0.2841], ["O", 0.1234, 0.7382, 0.3802], ["Ga", 0.7075, 0.4038, 0.6854], ["O", 0.9726, 0.4886, 0.8774], ["Ga", 0.3583, 0.3793, 0.4122], ["Ga", 0.4492, 0.1293, 0.6787], ["Ga", 0.1673, 0.6472, 0.4236], ["Ga", 0.0778, 0.7406, 0.5553], ["Ga", 0.0363, 0.4517, 0.7219], ["O", 0.3483, 0.8318, 0.3274], ["Ga", 0.0032, 0.9261, 0.5003], ["O", 0.4335, 0.5488, 0.7447], ["O", 0.746, 0.2617, 0.2608], ["O", 0.7464, 0.7077, 0.635], ["O", 0.9961, 0.9247, 0.8843], ["O", 0.6707, 0.7901, 0.726], ["O", 0.2657, 0.1892, 0.4054], ["Al", 0.9925, 0.0723, 0.684], ["O", 0.9794, 0.8662, 0.3641], ["Al", 0.2762, 0.7345, 0.7573], ["O", 0.6298, 0.2453, 0.4229], ["Ga", 0.6239, 0.256, 0.5739], ["O", 0.8708, 0.7319, 0.7302], ["O", 0.8788, 0.5326, 0.6762], ["Ga", 0.0978, 0.258, 0.3322], ["O", 0.5449, 0.7447, 0.4745], ["Ga", 0.6876, 0.5356, 0.4113], ["Ga", 0.6639, 0.1763, 0.7736], ["Al", 0.2094, 0.9245, 0.2612], ["O", 0.2537, 0.548, 0.5198], ["O", 0.0263, 0.0838, 0.4767], ["O", 0.0658, 0.0197, 0.7243], ["O", 0.8369, 0.915, 0.3107], ["O", 0.1116, 0.1199, 0.3146], ["O", 0.8792, 0.9599, 0.6405], ["Ga", 0.558, 0.2812, 0.3685], ["O", 0.2322, 0.9019, 0.8986], ["Ga", 0.0073, 0.2094, 0.7788], ["O", 0.1642, 0.7687, 0.2568], ["Ga", 0.8572, 0.2117, 0.5433], ["O", 0.5093, 0.9861, 0.8733], ["Ga", 0.5506, 0.7087, 0.4052], ["Ga", 0.4675, 0.7996, 0.2993], ["Al", 0.698, 0.1353, 0.6613], ["Ga", 0.9846, 0.6726, 0.719], ["Ga", 0.3733, 0.9797, 0.3522], ["O", 0.167, 0.7346, 0.7098], ["O", 0.0349, 0.8042, 0.6546], ["O", 0.335, 0.7625, 0.4391], ["O", 0.2922, 0.9933, 0.7006], ["O", 0.4252, 0.7749, 0.7281], ["Ga", 0.3335, 0.0035, 0.7713], ["O", 0.9731, 0.5708, 0.2968], ["O", 0.9854, 0.3814, 0.6564], ["O", 0.2072, 0.5041, 0.7145], ["O", 0.4952, 0.5331, 0.5604], ["O", 0.3385, 0.1442, 0.6238], ["O", 0.8898, 0.3764, 0.3615], ["Ga", 0.7265, 0.9618, 0.3334], ["O", 0.7177, 0.7756, 0.5419], ["O", 0.682, 0.6802, 0.3897], ["O", 0.5203, 0.4004, 0.4225], ["O", 0.8061, 0.1443, 0.6139], ["Ga", 0.2722, 0.4749, 0.7792], ["Ga", 0.8959, 0.9892, 0.8565], ["O", 0.4026, 0.5621, 0.4004], ["Ga", 0.5095, 0.8371, 0.6627], ["O", 0.3511, 0.0329, 0.2332], ["Ga", 0.3398, 0.5252, 0.671], ["Ga", 0.4815, 0.405, 0.7283], ["Al", 0.9951, 0.959, 0.3087], ["O", 0.7383, 0.3854, 0.6123], ["O", 0.029, 0.3061, 0.2824], ["Ga", 0.0125, 0.7726, 0.4121], ["O", 0.1124, 0.899, 0.4592], ["O", 0.5924, 0.998, 0.4631], ["Ga", 0.3605, 0.1503, 0.5529], ["Ga", 0.42, 0.9336, 0.4697], ["O", 0.7931, 0.0257, 0.5293], ["O", 0.2366, 0.4606, 0.6113], ["O", 0.3846, 0.8717, 0.6436], ["O", 0.3295, 0.7347, 0.9023], ["O", 0.6005, 0.9433, 0.271], ["Al", 0.677, 0.1656, 0.4615], ["O", 0.4366, 0.2752, 0.3244], ["O", 0.2426, 0.0572, 0.8108], ["Ga", 0.0751, 0.3247, 0.6182], ["Ga", 0.0852, 0.5268, 0.5248], ["O", 0.2947, 0.2625, 0.8768], ["Ga", 0.2714, 0.2459, 0.6389], ["O", 0.3614, 0.0082, 0.4224], ["Ga", 0.167, 0.6931, 0.3155], ["O", 0.7318, 0.2542, 0.7071], ["Ga", 0.625, 0.9481, 0.8529], ["O", 0.7938, 0.9625, 0.4064], ["Al", 0.7523, 0.9677, 0.7439], ["O", 0.3568, 0.3992, 0.4843], ["O", 0.8999, 0.1097, 0.7248], ["O", 0.0393, 0.1353, 0.8339], ["Ga", 0.5203, 0.7177, 0.7622], ["O", 0.2381, 0.9934, 0.3261], ["O", 0.9814, 0.3416, 0.7791], ["O", 0.531, 0.2998, 0.6916], ["O", 0.4325, 0.8358, 0.5304], ["Ga", 0.1313, 0.9091, 0.852], ["Ga", 0.6045, 0.6887, 0.5958], ["O", 0.8471, 0.2111, 0.4592], ["H", 0.0055, 0.8797, 0.2234], ["H", 0.9673, 0.6206, 0.269], ["H", 0.3891, 0.1198, 0.2435], ["H", 0.7589, 0.2917, 0.225], ["H", 0.0564, 0.559, 0.8722], ["H", 0.9615, 0.8726, 0.9149], ["H", 0.6296, 0.4363, 0.8708], ["H", 0.2392, 0.2702, 0.9011]]}, "definitions": "The barrier for holes is the channel's valence edge less the insulator's, and that for electrons is the insulator's conduction edge less the channel's. By our own rule, the glass's valence edge passes over one filled level for every 20 anions, which in oxides usually puts it 0.2 to 0.7 eV under the highest, and with nitrogen can put it further. Its conduction edge passes over up to as many empty levels that are spread over fewer than ten atoms.", "run_times": ["r²SCAN and HSE06 on the channel in our DFT code, 2 runs (3 to 12 atoms): 17 to 235 s each on 16 vCPUs (AMD EPYC, Intel Xeon).", "melt, quench and vibrations of the glass with PET-MAD, 6 runs (125 atoms): 2,249 to 2,821 s each on 4 vCPUs (AMD EPYC).", "r²SCAN relaxation of the glass in our DFT code, 6 runs (125 atoms): 115 to 425 s each on 16 vCPUs (AMD EPYC, Intel Xeon).", "levels of the glass in our DFT code, once with HSE06 and twice with dielectric-dependent PBE0, 6 runs (125 atoms): 427 to 849 s each on 16 vCPUs (AMD EPYC, Intel Xeon).", "melt and quench of the film with PET-MAD, 16 runs (187 atoms): 1,332 to 4,235 s each on 4 vCPUs (AMD EPYC, Intel Xeon).", "relaxation of the sheet on the film with PET-MAD and D3, 16 runs (223 atoms): 534 to 2,017 s each on 4 vCPUs (AMD EPYC).", "r²SCAN+rVV10 relaxation of the stack in our DFT code, 16 runs (223 atoms): 117 to 391 s each on 16 vCPUs (AMD EPYC, Intel Xeon)."]}